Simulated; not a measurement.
{"formula": "Mg2Pb", "space_group": "Fm-3m", "property": "the band gap in LAK, TASK, mTASK or HLE17, semilocal stand-ins for a hybrid", "method": {"name": "a meta-GGA made for gaps, starting from the crystal as relaxed in r²SCAN", "program": "VASP 6.6.1", "settings": {"functional": "LAK"}, "run_in": "LAK", "in_general": "Each meta-GGA is self-consistent on the ground state's structure and magnetic order, without spin–orbit coupling. In our tests against measured gaps, mean errors for s–p semiconductors and wide-gap insulators were: TASK +0.1 and −0.5 eV, mTASK +0.4 and +0.5, LAK −0.2 and −2.4, HLE17 −0.3 and −1.7, and r²SCAN −0.6 and −2.5. All were low for oxides with empty d shells, and TASK averaged −0.7 in oxides and fluorides. VASP gives the levels, and our own scripts find the band edges. Any check in GPAW calls Libxc through a wrapper of our own for LAK and HLE17, and makes some of its PAW files afresh."}, "structure": {"cell": {"a": 6.828}, "sites": [["Mg", "8c", 0.25, 0.25, 0.25], ["Pb", "4a", 0, 0, 0]], "relaxed_in": "r²SCAN", "starting_structure": "a measured one from the Crystallography Open Database"}, "values": {"band_gap_in_LAK_in_eV": 0, "excess_of_the_least_direct_gap_over_the_band_gap_in_LAK_in_eV": null}, "notes_on_the_results": {"notes": ["Band gap in LAK, by VASP, on the structure that r²SCAN gave: none, or under 0.05 eV, as the valence and conduction bands touch or nearly do. The valence bands' top is at Γ, and the conduction bands' bottom at X.", "Band gap in r²SCAN itself, by our DFT code in the ground state: 0.26 eV, indirect, from Γ to X."]}, "run_times": {"this_calculation": ["VASP, LAK ground state and band-edge search (3 atoms, 6×6×6 k-mesh): 1.8 min on 16 vCPUs (Intel Xeon)."]}}